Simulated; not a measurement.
{"formula": "ScNi", "space_group": "Pnma", "property": "optical response and colour of a metal", "method": {"name": "r²SCAN", "program": "dft", "known_error": "In our tests on 21 metals, its reflectance near 633 nm missed the measured one by 4 percentage points in the median, but by 19 to 28 in copper, TiN and AuAl₂, and in an earlier test by 38 in VN."}, "notes": ["The spectrum is that of independent particles, without local fields or spin–orbit coupling. The free electrons' damping isn't calculated, but taken as 0.1 eV. The transitions between bands are smeared by 0.1 eV, and their lifetimes, which would smooth peaks and dips, are left out.", "A reflectance is a flat surface's at normal incidence, and the colour is that of its mirror reflection in daylight. They and ε are means over polarisations. The film is free-standing and has that mean ε, and the sunlight is AM1.5G. The sphere is far smaller than the wavelength, and a value for a range is a mean over photon energy. The dip is the lowest clear local minimum from 390 to 750 nm, and its place is only rough.", "The lowest plasmon is taken as the first energy at which ε₁ rises through zero with an ε₂ under 2, or under 5 if that zero is sharp. The strongest peak of energy loss can lie far higher. Over 8 eV ε₁ often grazes zero, so the plasmon can be many eV wide, and another zero could have counted. Its energy hasn't been tested against measurement."], "structure": {"cell": {"a": 6.309, "b": 4.134, "c": 5}, "sites": [["Sc", "4c", 0.1815, 0.25, 0.1391], ["Ni", "4c", 0.0361, 0.25, 0.6379]], "relaxed_in": "r²SCAN", "starting_structure": "a calculated one from the Alexandria database"}, "values": {"unscreened_plasma_energy_of_free_electrons_eV": 3.76, "least_unscreened_plasma_energy_over_polarisations_eV": 2.91, "polarisation_of_plasmon_and_onset": "along b", "lowest_plasmon_eV": 14.17, "interband_onset_eV": null, "reflectance_percent": {"450 nm": 48, "550 nm": 54, "633 nm": 60, "650 nm": 60}, "permittivity_at_633_nm": {"ε1": -5.3, "ε2": 20}, "dip_in_reflectance": {"wavelength_nm": 460, "reflectance_percent": 48}, "interband_ε2": {"0.5 eV": 57, "0.75 eV": 51, "1 eV": 38, "1.25 eV": 30, "1.5 eV": 22, "2 eV": 19, "3 eV": 14, "5 eV": 6.7}, "plasmonic_quality_−ε1/ε2_at_633_nm": 0.26, "colour_CIELAB": {"L*": 79, "a*": 2, "b*": 6, "C*": 6}, "sunlight_absorbed_by_an_opaque_piece_percent": 40, "daylight_through_a_10_nm_film_percent": 27, "width_of_hyperbolic_range_eV": 0.0, "absorption_of_a_small_sphere_in_water_um2_per_um3": {"400 to 700 nm": 17, "700 to 1350 nm": 5.4}, "mean_interband_ε2_from_800_to_2500_nm": 39}, "ground_state": {"method": "r²SCAN", "program": "dft", "energy_above_hull_meV_per_atom": 20, "magnetic_order": "none"}, "notes_on_the_results": {"notes": ["The free electrons' plasma energy is 3.76 eV (3.9 along a, 4.3 along b and 2.9 along c). The plasmon is given for light polarised along b, where the crystal conducts best. That polarisation's ε₁ first rises through zero at 2.48 eV, but with an ε₂ of 13 that is too damped to count as a plasmon. The lowest zero that is sharp, or has little loss, is the plasmon at 14.17 eV.", "For light polarised along b, the ε₂ of the transitions between bands is already over 1 at 0.3 eV, the lowest energy that is looked at, so no onset is given. A clear window, in which it stays under 1 just above the plasmon, is looked for only where the plasmon lies under 5 eV.", "At 633 nm, depending on the polarisation, it reflects 63% along a, 57% along b and 59% along c, a contrast of 7 points by the unrounded values.", "The absorption of a small sphere of it in water has no strong, clear peak between 0.5 and 5 eV, but rises to 74 μm² per μm³ by 5 eV. The sphere's plasmon needs ε₁ near −3.5 and a small ε₂.", "From 0.41 eV to 1.31 eV, ε₁ is negative for one polarisation and positive for another, and that is the widest of several such stretches. But to count as hyperbolic it has to be larger in size than ε₂ in both, and no such range is 0.05 eV wide. Within that stretch it comes nearest at 0.52 eV, where ε is −22 + 75i along a, −39 + 72i along b and 20 + 54i along c.", "The remaining notes are on the crystal's structure and ground state.", "The crystal lies 20 meV per atom above another structure of this formula, a measured one (COD 1523178) in space group Pm-3m."]}, "run_times": {"this_property": ["r²SCAN single point with independent-particle optics (8 atoms, 480 k-points, 240-point k-mesh for the optics, 140 bands, k·p interpolation between the k-points): 82 s on 4 vCPUs (AMD EPYC)."]}}